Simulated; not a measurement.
{"formula": "Sr6CoRu2O12", "space_group": "C2/m", "property": "a calculation that gave no result", "of": {"calculation": "the spins' linear response", "settings": {"transition": "Néel", "functional": "r2SCAN"}}, "method": {"name": "the spins' linear response, for the crystal as relaxed in r²SCAN+U (U = 2.3 eV on Co)", "program": "dft"}, "notes": ["The remaining notes are on the crystal's structure and ground state.", "r²SCAN+U can choose the wrong magnetic order, or give one to a crystal that really has none."], "caution": "The crystal's structure or ground state is in some doubt; see the notes after the results.", "structure": {"cell": {"a": 16.597, "b": 5.543, "c": 6.872, "beta": 113.74}, "sites": [["Sr", "4i", 0.1128, 0, 0.7102], ["Sr", "4i", 0.208, 0, 0.2898], ["Sr", "4i", 0.4515, 0, 0.7124], ["Co", "2a", 0, 0, 0], ["Ru", "4i", 0.3337, 0, 0.0008], ["O", "4e", 0.25, 0.25, 0], ["O", "4i", 0.0559, 0, 0.3296], ["O", "4i", 0.2806, 0, 0.6825], ["O", "4i", 0.3858, 0, 0.3172], ["O", "8j", 0.0865, 0.2584, -0.0001]], "relaxed_in": "r²SCAN+U (U = 2.3 eV on Co)", "starting_structure": "a guess, made by putting other elements into another crystal's structure, and relaxing or resizing it with learned potentials"}, "ground_state": {"method": "r²SCAN+U", "program": "dft", "energy_above_hull_meV_per_atom": 0, "magnetic_order": "antiferromagnetic"}, "notes_on_the_results": {"notes": ["The calculation in r²SCAN gave no ordering temperature. The response leaves out the U with which the crystal was relaxed. The response couldn't be completed, as happens where a moment dies on the finer mesh or the state is unstable, so there are no values.", "The remaining notes are on the crystal's structure and ground state.", "The crystal has moments on Ru, which has no U, and in our tests on such compounds the gap in r²SCAN+U was typically a third of HSE06's.", "The ground state leaves out spin–orbit coupling, which is strong on Ru, and can change or remove the moments, and with them the order and any gap."]}, "run_times": {"this_calculation": ["r²SCAN single point (42 atoms, 30 k-points, spin-polarised, light settings): 2.0 min on 16 vCPUs (AMD EPYC).", "r²SCAN single point with exchange couplings, stopped by an error (42 atoms, 54 k-points, spin-polarised): 6.0 min on 32 vCPUs (AMD EPYC).", "Together these used 3.8 vCPU-hours."]}}